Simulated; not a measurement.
{"formula": "Ca2MgSbAs", "space_group": "Cmc2_1", "property": "large polarons", "method": {"name": "r²SCAN+rVV10, by Fröhlich's model and Feynman's solution of it, from the band masses, the Born charges and the vibrations at Γ, with the response to a field in r²SCAN", "program": "dft", "known_error": "In our tests on six simple semiconductors and halides, the electrons' coupling lay within 20% of the value that follows from measurements in five (listed by Devreese, arXiv:cond-mat/0004497) and was half of it in CuCl (whose measured phonon we took from memory), and holes, edges of d or f bands and compounds of Pb, Bi or Po weren't tested."}, "notes": ["Spin–orbit coupling is left out. Where an edge is made of the levels of Sb or As, other than s levels, it can change that carrier's mass severalfold, and the other values change with the mass.", "Masses are in electron masses, at the polar phonons' energy from each band edge, and α is the Fröhlich coupling. The model leaves out short-range forces, which can trap a carrier whatever its α.", "Here k is in the reciprocal vectors of the cell that is given.", "The remaining notes are on the crystal's structure and ground state.", "The gap in r²SCAN+rVV10 is typically 20 to 30% too narrow, by our tests.", "With spin–orbit coupling a gap in r²SCAN+rVV10 is usually too narrow, so it needn't be nearer the real one than the gap without."], "caution": "Some of these results are doubtful; see the notes after them.", "structure": {"cell": {"a": 4.403, "b": 16.458, "c": 7.62}, "sites": [["Ca", "4a", 0, 0.0389, 0], ["Ca", "4a", 0, 0.2107, 0.368], ["Mg", "4a", 0, 0.4003, 0.1655], ["Sb", "4a", 0, 0.4319, 0.7937], ["As", "4a", 0, 0.1758, 0.7544]], "relaxed_in": "r²SCAN+rVV10", "starting_structure": "a calculated one from the Open Quantum Materials Database"}, "values": {"electron_frohlich_coupling": 0.762, "electron_polaron_binding_meV": 21, "electron_polaron_mass_m_e": 0.4, "hole_frohlich_coupling": 1.18, "hole_polaron_binding_meV": 34, "hole_polaron_mass_m_e": 1.4, "mean_longitudinal_polar_phonon_meV": 28}, "ground_state": {"method": "r²SCAN+rVV10", "program": "dft", "energy_above_hull_meV_per_atom": 11, "magnetic_order": "none"}, "notes_on_the_results": {"notes": ["ε∞ is 8.41 and ε₀ is 14.7, and 1/ε∞ − 1/ε₀, as a mean over directions, is 0.0508. The longitudinal polar modes that screen most lie between 25 and 37 meV.", "Electrons, at the zone-boundary point k = (0, 1, 0): the conductivity mass is 0.34, and α uses ⟨√m⟩² = 0.44. Summed over the polar modes, α is 0.76, and with a mean phonon of 28 meV the length √(ħ/2mω) is 17.6 Å. The polaron is bound by 21.4 meV, and its mass is 0.40. With the band's anisotropy, the coupling adds to the polaron's mass, to first order, as α = 1.01 would in a round band. By direction and band, the masses run from about 0.14 to 1.1 or more, so one mass stands for them only roughly.", "Holes, at Γ: the conductivity mass is 1.1, and α uses ⟨√m⟩² = 1.1. Summed over the polar modes, α is 1.18, and with a mean phonon of 28 meV the length √(ħ/2mω) is 11.2 Å. The polaron is bound by 33.5 meV, and its mass is 1.4. With the band's anisotropy, the coupling adds to the polaron's mass, to first order, as α = 1.35 would in a round band. By direction and band, the masses run from about 0.61 to 2.0 or more, so one mass stands for them only roughly.", "Each band within 0.12 eV of an edge is calculated out to 0.4 Å⁻¹ from it, and interpolated smoothly between the calculated directions. The conductivity mass is from the carriers' mean squared speed in those bands, by Boltzmann's weights. Their kT is set to two fifths of the phonons' energy, so that a parabolic band's current would be carried at that energy.", "For the coupling and the range of masses, a band is taken as a parabola in each direction, which understates α and the polaron's mass where it flattens further out. Where it doesn't reach the phonons' energy, the parabola is fitted where it comes nearest to that, and is rough. In the coupling, a split-off band counts by its Boltzmann factor at 300 K, or is left out if it's over 0.04 eV away and flat in some direction. A polaron's mass is the conductivity mass times the factor that Feynman's whole solution gives for the ellipsoid that best fits its band.", "With so narrow a calculated gap, ε∞ and a light band's mass can be far off, and the polarons' values with them."]}, "run_times": {"this_property": ["r²SCAN+rVV10 finite-difference Γ-point phonons with their ground state (10 atoms, 48 k-points): 99 s on 16 vCPUs (Intel Xeon).", "r²SCAN DFPT permittivity and Born charges with their ground state (10 atoms, 48 k-points, 162-point k-mesh for the density and further k-points of its own for the field's response): 82 s on 16 vCPUs (AMD EPYC).", "r²SCAN+rVV10 single point with band energies, 2 runs (10 atoms, 45 k-points, bands at 56 k-points): 6 to 22 s each on 16 vCPUs.", "Together these used 56 vCPU-minutes."]}}